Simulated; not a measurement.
{"formula": "Rh2PdPt3", "space_group": "P4/mmm", "property": "band gap", "method": {"name": "HSE06, without phonons or spin–orbit coupling", "program": "dft", "known_error": "In our tests HSE06 closed several narrow gaps, of up to 0.3 eV, and an optical one of 0.75 eV. A zero can also be false where the real crystal has a lower symmetry."}, "notes": ["The remaining notes are on the crystal's structure and ground state.", "The magnetic orders were compared without spin–orbit coupling, which is strong on Rh, and can change which is lowest.", "r²SCAN can give a metal moments that are too large, or that the real one lacks, and can choose the wrong order."], "caution": "The crystal's structure or ground state is in some doubt; see the notes after the results.", "values": {"band_gap_eV": 0.0}, "structure": {"cell": {"a": 2.744, "c": 11.75}, "sites": [["Rh", "2g", 0, 0, 0.3352], ["Pd", "1a", 0, 0, 0], ["Pt", "1d", 0.5, 0.5, 0.5], ["Pt", "2h", 0.5, 0.5, 0.1719]], "relaxed_in": "r²SCAN", "starting_structure": "a calculated one from the Alexandria database"}, "ground_state": {"method": "r²SCAN", "program": "dft", "energy_above_hull_meV_per_atom": 2, "band_gap_eV": 0.0, "band_gap_with_spin_orbit_eV": 0.0, "magnetic_order": "antiferromagnetic", "kind_of_order_is_decided_in_this_method": false}, "notes_on_the_results": {"notes": ["The remaining notes are on the crystal's structure and ground state.", "The magnetic order is undecided, since the lowest states are too close to rank with confidence."]}, "run_times": {"this_property": ["HSE06 single point with band energies (6 atoms, 200 k-points, bands at 11 k-points, spin-polarised): 59 s on 16 vCPUs (AMD EPYC).", "HSE06 single point (6 atoms, 200 k-points, spin-polarised): 51 s on 16 vCPUs (AMD EPYC).", "Together these used 29 vCPU-minutes."]}}